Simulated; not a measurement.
{"formula": "Bi4V2O11", "space_group": "P-1", "property": "point defect", "of": {"defect": "interstitial V"}, "method": {"name": "DD-RSH-CAM supercell at one k-point, with the atoms held where r²SCAN left them after a search in PBEsol, and corrected for its size", "program": "VASP 6.6.1, with our DFT code for the band gap and the permittivities, and pydefect 0.10.1 for the correction"}, "notes": ["Charges from +5 to +1 were calculated, in a supercell of 68 atoms whose images lie 10.1 Å apart. There, at one mean-value k-point, away from Γ, VASP relaxed 27 defect structures with PBEsol, and then, with r²SCAN, the best at each charge that the defect held. A relaxation stops, often at its first step in the second functional, once it is predicted to gain under 4 meV more in the first or 8 meV in the second, and that gain is counted. One that runs out of steps may have up to 50 meV left. The size correction (after Kumagai and Oba) uses a static permittivity of 26 to 53 by axis.", "VASP then ran DD-RSH-CAM on five of the defect's structures and on the perfect cell, with the atoms held. Those are the states that were stable in r²SCAN or might become so, with any other spin that lay lowest in PBEsol but that neither of the two could hold, and the hybrid hasn't tested any other charge. The valence-band top is the perfect cell's highest level, moved by r²SCAN's step from its k-point to the true top, and the gap of 4.0 eV is DD-RSH-CAM's by our DFT code. These values leave out spin–orbit coupling, which narrows the ground state's gap by 0.08 eV. DD-RSH-CAM's share of exact exchange falls from 100% at short range to 18% at long range, which is the inverse of the crystal's electronic permittivity, and is half way between at 0.4 Å. Where a band edge is made of d levels whose shell isn't full, DD-RSH-CAM's gap can be far too wide: by 1 to 3 eV in the monoxides from MnO to NiO (Liu et al., 2020, J. Phys.: Condens. Matter 32, 015502). In our tests it is 0.7 eV too wide in TiO₂, whose shell is empty, and in LiCoO₂, whose cobalt has no moment, it is 6.5 eV where HSE06 gives 4.2.", "Only its likeliest places were calculated, so a lower one may have been missed. Only the nearest neighbours are listed, so longer bonds may be left out."], "caution": "Some of these results are doubtful; see the notes after them.", "structure": {"cell": {"a": 5.675, "b": 5.665, "c": 8.167, "alpha": 72.41, "beta": 86.84, "gamma": 85.68}, "sites": [["Bi", "2i", 0.2508, 0.4685, 0.6642], ["Bi", "2i", 0.2617, 0.085, 0.346], ["V", "2i", 0.2283, 0.7528, 0.0264], ["O", "1a", 0, 0, 0], ["O", "2i", 0.0168, 0.7629, 0.4939], ["O", "2i", 0.1142, 0.4876, 0.1516], ["O", "2i", 0.3386, 0.7291, 0.8324], ["O", "2i", 0.4376, 0.8053, 0.1438], ["O", "2i", 0.4877, 0.2574, 0.4879]], "relaxed_in": "r²SCAN", "starting_structure": "a calculated one from the Alexandria database"}, "values": {"host_band_gap_eV": 4.04, "stable_charges": null, "transition_levels": [{"charges": "+5/+4", "above_valence_band_eV": 1.81, "below_conduction_band_eV": 2.23}, {"charges": "+4/+1", "above_valence_band_eV": 1.99, "below_conduction_band_eV": 2.06}, {"charges": "+1/0", "above_valence_band_eV": null, "below_conduction_band_eV": null}]}, "ground_state": {"method": "r²SCAN", "program": "our DFT code", "energy_above_hull_meV_per_atom": 11, "magnetic_order": "none"}, "notes_on_the_results": {"notes": ["The study in r²SCAN has these doubts. No charge more negative than +1 was calculated. The defect may rearrange again to take more carriers, so which of those are stable isn't known. The hybrid ran only on its structures, so a level beside a charge of 0 isn't settled here either.", "As the Fermi level rises through the gap, the defect's charge seems to go from +5 to +4, then +1, then 0. (+5/+4) lies 1.81 eV above the valence-band top and 2.23 eV below the conduction-band bottom. (+4/+1) lies 1.99 eV above the valence-band top and 2.06 eV below the conduction-band bottom. It takes more than one electron at once (negative U), and there the charge +3 lies 1.51 eV higher and +2 lies 0.30 eV higher. (+1/0) isn't settled: at a charge of 0, a further electron may well be held like the one before it, but this method can't show by how much. It isn't known whether the defect can turn negative.", "Counting from the valence-band top, the study from r²SCAN's energies, in HSE06's gap of 3.3 eV, has (+5/+4) at 2.16 eV; (+4/+1) at 2.26 eV; (+1/0) not settled. That puts (+5/+4) 1.14 eV and (+4/+1) 1.04 eV below HSE06's conduction-band bottom. Not all of that study's levels are settled.", "At a charge of +4, with one unpaired electron and 89% of the atoms' spin on one V, it has 4 O at 1.71 to 1.81 Å, and one O atom has moved 1.6 Å off its site. At a charge of +1, with four unpaired electrons and 91% of the atoms' spin on three V, it has 5 O at 1.80 to 2.13 Å. At a charge of +5, it has 4 O at 1.68 to 1.83 Å, and one O atom has moved 1.6 Å off its site.", "At a charge of +4, DD-RSH-CAM leaves a force of 3.1 eV/Å, net of any in the perfect cell, on an atom, so that state might gain up to some tenths of an eV by relaxing.", "At a charge of +5 at least one starting structure didn't settle, or rearranged the whole cell, and is left out. Where V has a partly filled d or f shell, its levels are less sure, since its structures and spins come from semilocal functionals, and a hybrid too can misplace such a shell. At a charge of +5 the correction for the cell's size is 1.3 eV. It takes the charge as a point, and hasn't been tested here at so high a charge, so what rests on that state is less sure than usual.", "In r²SCAN another spin lay about as low at a charge of +1. The hybrid may not have been run with that spin, so such a charge may be more stable than it seems here.", "The remaining notes are on the crystal's structure and ground state.", "Such an estimate is often off by about 10 meV per atom. The estimate rests on a structure that a learned potential relaxed, and DFT didn't.", "Another structure of this formula, one from the Materials Project in space group P2_1/c, lies 5 meV per atom below the crystal.", "Without spin–orbit coupling, a wide gap in r²SCAN of an oxide of Bi is typically within about 10% of the measured edge of absorption."], "on_the_method": {"known_error": "This sort of defect wasn't checked systematically, but donors' levels deeper than 0.1 eV were 0.4 eV from measured ones on average, and anion vacancies' 0.2 eV."}}, "run_times": {"this_property": ["Our DFT code, r²SCAN DFPT permittivity and Born charges with their ground state (17 atoms, 72 k-points, further k-points of its own for the field's response): 49 s on 16 vCPUs (AMD EPYC).", "Our DFT code, RPA@r²SCAN dielectric matrix at one q-point with its ground state (17 atoms, 2 k-points, 1,041 empty bands, 150 eV screening cutoff): 20 s on 16 vCPUs (AMD EPYC).", "Our DFT code, DD-RSH-CAM single point (17 atoms, 48 k-points): 2.4 min on 16 vCPUs (AMD EPYC).", "Our DFT code, DD-RSH-CAM's screened stand-in single point with band energies (17 atoms, 48 k-points, bands at 2 k-points): 4.0 min on 16 vCPUs (AMD EPYC).", "Our DFT code, r²SCAN single point (17 atoms, 48 k-points): 12 s on 4 vCPUs (AMD EPYC).", "Our DFT code, HSE06 single point with band energies (17 atoms, 48 k-points, bands at 2 k-points): 2.3 min on 16 vCPUs (AMD EPYC).", "Our DFT code, r²SCAN single point with band energies (17 atoms, 80 k-points, bands at 4 k-points): 10 s on 16 vCPUs (AMD EPYC).", "Our DFT code, r²SCAN DFPT Γ-point phonons, permittivity and Born charges with their ground state (17 atoms, 72 k-points, further k-points of its own for the field's response): 67 s on 16 vCPUs (AMD EPYC).", "Our DFT code, r²SCAN DFPT Γ-point phonons with their ground state (17 atoms, 280 k-points): 4.5 min on 16 vCPUs (AMD EPYC).", "pydefect, finite-size charge corrections, 40 runs: 2 to 3 s each on 4 vCPUs (AMD EPYC), summing to 93 s.", "Its runs, timed or not, include those on the perfect crystal, and the semilocal search for the defect's structures."]}}